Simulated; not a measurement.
{"property": "cleavage", "host": "ZrB2", "host_structure": "AlB2-type", "plane": "(1 0 -1 1)", "series": ["The cleavage of AlB2-type ZrB2", "The cleavage of AlB2-type crystals on (1 0 -1 1)"], "definition": "The work of separation is the energy to part the crystal at a cut, per unit area, and so is the sum of the two new faces' energies. The rigid one moves the two sides apart with no atom relaxed, and the traction is its slope with the opening. The cut is the one with the lowest relaxed work that was found in the plane's own cell, and the lowest work also counts any wider cell that was searched. Griffith's toughness is the stress intensity at which a sharp mode-I crack on this plane releases the lowest work, by anisotropic elasticity in plane strain. It is given as a range over the directions of the crack's front. It leaves out lattice trapping and plastic flow, so a ductile metal's real toughness is far higher. The z axis is the plane's normal, so a slab's upper face is (1 0 -1 1).", "method": "r²SCAN in VASP 6.6.1 (a patched build), on 24 atoms that are 17.4 Å thick, in a cell of 3.17 × 4.76 Å at 71°, with about 12.5 Å of vacuum once they're apart. The learned potential PET-MAD ranked 4 cuts of the plane's own cell, and searched the lowest for other forms, in 38 relaxations from shakes and bursts of heat. It searched 2 doubled cells likewise, for reconstructions and stepped cuts, in 230 more. r²SCAN then relaxed the starts that are listed, and every value and structure here is DFT's. No atom was added or removed, and a reconstruction of a longer period would be missed. Proposed forms in which a layer peels off were left out, since in a metastable crystal they begin another phase. So were clean faces on which the search's heat or hard shakes had put an atom on another element's site, or sunk one metal below another, which takes diffusion. The slab's middle, with 6 of its atoms, was held as in the crystal. The rest was relaxed on 60 k-points, and the energy is on 135 k-points, with Methfessel–Paxton smearing of 0.2 eV and, where its faces differ, a dipole correction. A relaxation had that only if the slab has a gap and its two vacuum levels differ by over 1 eV. The closed cell has the same points in the plane, and its cut was opened by lengthening its third vector, with fewer points along that as it opens, which can move the curve's tail by up to 3% of the work. All values are from plane waves to 600 eV and the PAW datasets Zr_sv_GW and B_GW. Stresses were corrected for the basis's Pulay stress. Moments, parallel on each face, were tried on any d elements among the atoms that lose bonds. A magnetic state is given if it's over 4 meV lower, so where moments are just setting in, a traction can be too high by a few per cent of the peak. PBEsol, RPBE and r²SCAN+rVV10 repeated the key energies, and the traction at r²SCAN's peak, as single points on its structures, strained to their own lattices, but for r²SCAN+rVV10, which is on r²SCAN's. The other functionals had the starting moments of r²SCAN's magnetic states, and tried no others. Bader's charges are from critic2. Neighbours are listed out to 2.23 Å, or to 1.22 times the nearest one's distance if that is more, and gaps are those on the k-mesh. There is no spin–orbit coupling, zero-point motion or temperature.", "known_errors": "The main method missed its check against published measurements, most of them taken from abstracts or at second hand: Griffith's toughness was off by 64% (1.3 MPa√m) at the median of 12 measured planes of metallic crystals, and too low in 9, as plastic flow adds to the real one, and the order was right in 60% of the pairs whose measurements differ by over 30%. The plane of lowest toughness was one that is seen to cleave most readily in 36 of 47 crystals. In a sample of planes, a finer k-mesh or a thicker slab moved the work by under 1%, but by 3% where a face reconstructs deeply. Single points in a second code, our DFT code, on the same structures gave most works within 2%, and all within about 4%. With dispersion a slab still attracts its images: twice the vacuum raised such functionals' works by up to 0.013 J/m², which is 3% of a layered crystal's. A harder search of the wider cells was then added wherever a wider form competes, except in metallic elements, but such a plane may have a still lower one. The traction is that of the cut of the lowest rigid work, and on the learned potential another cut's peak is over 10% lower in 4% of planes.", "rigid_work_of_separation_J_per_m2": {"r2SCAN": 6.34, "PBEsol": 6.78, "RPBE": 5.71, "r2SCAN+rVV10": 6.89}, "relaxed_work_of_separation_J_per_m2": {"r2SCAN": 5.89, "PBEsol": 6.36, "RPBE": 5.31, "r2SCAN+rVV10": 6.44}, "agreement_on_the_lowest_work": "The methods span 1.13 J/m², or 19% of their mean size.", "peak_traction_GPa": {"r2SCAN": 47.9, "PBEsol": 50.4, "RPBE": 44.9, "r2SCAN+rVV10": 49.0}, "agreement_on_the_traction": "The methods span 5.5 GPa, or 11% of their mean size.", "opening_at_the_peak_r2SCAN_ang": 0.53, "Griffith_toughness_r2SCAN_MPa_sqrt_m": [1.76, 1.84], "stiffness_along_the_normal_r2SCAN_GPa": 584, "cut": {"bonds_broken_in_the_cell": "1 B–B of 1.83 Å, 6 Zr–B of 2.55 Å", "outermost_atoms": "1 B on both faces", "gap_between_its_atomic_planes_ang": 1.45, "bonds_broken_per_nm2": 49.2, "rigid_work_per_broken_bond_r2SCAN_eV": 0.8}, "perfect_crystal_r2SCAN": {"space_group": "P6/mmm (191)", "conventional_cell_to_which_the_indices_refer": {"a_ang": 3.168, "c_ang": 3.551, "gamma": 120.0}, "atoms": [{"element": "B", "neighbours_ang": "3 B at 1.829", "bader_charge_e": -0.81}, {"element": "Zr", "neighbours_ang": "12 B at 2.549", "bader_charge_e": 1.62}]}, "rigid_opening_r2SCAN": {"columns": ["opening_ang", "energy_J_per_m2", "traction_GPa"], "rows": ["0 | 0.0 | 0.1", "0.15 | 0.222 | 27.0", "0.3 | 0.747 | 41.4", "0.45 | 1.42 | 47.3", "0.53 | 1.812 | 47.9", "0.6 | 2.147 | 47.7", "0.8 | 3.066 | 43.8", "1.05 | 4.063 | 35.8", "1.4 | 5.097 | 23.3", "1.9 | 5.855 | 8.6", "2.6 | 6.175 | 2.4", "3.6 | 6.303 | 0.64", "apart | 6.341 | –"]}, "starts_on_the_coarser_mesh_r2SCAN": [{"start": "the rigid cut", "work_J_per_m2": 5.89, "ended": "as the one given"}, {"start": "a shake of the best", "work_J_per_m2": 5.89}], "relaxed_slab_r2SCAN": {"work_function_eV": 4.09, "outermost_atoms_of_either_face": [{"element": "B", "depth_ang": 0.0, "moved_outwards_ang": -0.14, "moved_sideways_ang": 0.12, "neighbours_ang": "2 B at 1.772", "bader_charge_e": -0.93}, {"element": "Zr", "depth_ang": 0.21, "moved_outwards_ang": 0.01, "moved_sideways_ang": 0.03, "neighbours_ang": "2 B at 2.464, 1 B at 2.502, 3 B at 2.525, 2 B at 2.571, 1 B at 2.621", "bader_charge_e": 1.66}, {"element": "B", "depth_ang": 0.51, "moved_outwards_ang": 0.08, "moved_sideways_ang": 0.07, "neighbours_ang": "2 B at 1.772, 1 B at 1.902", "bader_charge_e": -0.66}, {"element": "B", "depth_ang": 2.0, "moved_outwards_ang": 0.03, "moved_sideways_ang": 0.01, "neighbours_ang": "2 B at 1.829, 1 B at 1.902", "bader_charge_e": -0.83}, {"element": "Zr", "depth_ang": 2.43, "moved_outwards_ang": -0.03, "moved_sideways_ang": 0.01, "neighbours_ang": "1 B at 2.431, 1 B at 2.515, 4 B at 2.534, 1 B at 2.544, 3 B at 2.558, 2 B at 2.606", "bader_charge_e": 1.63}], "structure": {"cell_ang": [[3.168, 0.0, 0.0], [1.584, 4.488, 0.0], [0.0, 0.0, 28.4]], "atoms_ang": ["B -1.584 -0.966 6.388", "Zr 1.584 1.646 6.601", "B 0.000 -0.357 6.898", "B 0.000 0.822 8.390", "Zr 3.168 3.348 8.814", "B 1.584 1.387 9.109", "B 1.584 2.508 10.598", "Zr 4.751 5.037 10.952", "B 3.168 3.068 11.313", "B 3.168 4.185 12.763", "Zr 6.335 6.708 13.125", "B 4.751 4.744 13.487", "B 4.751 5.861 14.934", "Zr 7.919 8.385 15.296", "B 6.335 6.420 15.658", "B 6.335 7.536 17.108", "Zr 9.503 10.056 17.469", "B 7.919 8.097 17.822", "B 7.919 9.218 19.312", "Zr 11.087 11.745 19.607", "B 9.503 9.783 20.031", "B 9.503 10.962 21.523", "Zr 12.671 13.446 21.820", "B 11.087 11.571 22.032"]}}, "run_times": ["r²SCAN relaxation of the crystal, in VASP (3 atoms): 232 s on 16 vCPUs (AMD EPYC).", "a search of cuts and their faces on the learned potential PET-MAD (24 atoms): 129 s on 16 vCPUs (AMD EPYC).", "r²SCAN relaxation of a slab, in VASP (24 atoms): 736 s on 32 vCPUs (Intel Xeon).", "r²SCAN trial of moments, in VASP (24 atoms): 390 s on 32 vCPUs (Intel Xeon).", "r²SCAN relaxation of a slab, from a shake, in VASP (24 atoms): 1,197 s on 32 vCPUs (AMD EPYC).", "r²SCAN single point of the closed cell, in VASP (24 atoms): 508 s on 32 vCPUs (Intel Xeon).", "r²SCAN single point of a slab, in VASP, 2 runs (24 atoms): 325 to 889 s each on 32 vCPUs (AMD EPYC).", "r²SCAN single point of a partly opened cut, in VASP, 11 runs (24 atoms): 213 to 875 s each on 32 vCPUs (AMD EPYC, Intel Xeon).", "PBEsol relaxation of the crystal, in VASP (3 atoms): 47 s on 16 vCPUs (AMD EPYC).", "PBEsol single point of the closed cell, in VASP (24 atoms): 134 s on 32 vCPUs (AMD EPYC).", "PBEsol single point of a slab, in VASP, 2 runs (24 atoms): 173 to 204 s each on 32 vCPUs (AMD EPYC, Intel Xeon).", "PBEsol single point of a partly opened cut, in VASP (24 atoms): 157 s on 32 vCPUs (AMD EPYC).", "RPBE relaxation of the crystal, in VASP (3 atoms): 37 s on 16 vCPUs (AMD EPYC).", "RPBE single point of the closed cell, in VASP (24 atoms): 195 s on 32 vCPUs (AMD EPYC).", "RPBE single point of a slab, in VASP, 2 runs (24 atoms): 177 to 248 s each on 32 vCPUs (AMD EPYC).", "RPBE single point of a partly opened cut, in VASP (24 atoms): 188 s on 32 vCPUs (AMD EPYC).", "r²SCAN+rVV10 single point of the closed cell, in VASP (24 atoms): 340 s on 32 vCPUs (AMD EPYC).", "r²SCAN+rVV10 single point of a slab, in VASP, 2 runs (24 atoms): 272 to 464 s each on 32 vCPUs (AMD EPYC).", "r²SCAN+rVV10 single point of a partly opened cut, in VASP (24 atoms): 483 s on 32 vCPUs (Intel Xeon).", "a search of faces in a wider cell on the learned potential PET-MAD, 2 runs (48 atoms): 358 to 470 s each on 16 vCPUs (Intel Xeon).", "r²SCAN phonons and stiffness of the unstrained crystal, in VASP (24 atoms): 860 s on 32 vCPUs (AMD EPYC)."]}